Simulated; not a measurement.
{"formula": "C11H11BrO2S", "space_group": "P-1", "property": "relaxed structure and formation energy", "method": {"name": "r²SCAN+rVV10", "program": "dft", "known_error": "On molecular and organic crystals with hydrogen in our tests, none with a Hubbard U, it put 14 formation energies 0.1 eV per atom below their measured enthalpies, and made volumes 5% too small, on average. Its competing phases and elements may have used any of our builds. Put on one zero, their energies agreed within 0.13 meV per atom in nine of ten, but about one magnetic run in fifty ended in another state."}, "notes": ["The hull is built from a list of measured and predicted phases of these elements, in the same method. Most of those were relaxed by a learned potential and then loosely by DFT, which in a few left the potential's cell as it was.", "The formation energy leaves out zero-point energy, which matters with so much hydrogen.", "The cohesive energy is relative to free atoms, and not to free molecules.", "An organic compound can lie far above the hull and still keep, since its bonds change only over high barriers.", "The groups are judged by their atoms' distances, and leave out bonds to metals.", "A label such as C1 counts that element's sites, in the structure's order.", "The formation energy is relative to graphite, H₂ molecules, O₂ molecules, orthorhombic S₈ and solid Br₂.", "Our list of phases has no other structure of this formula, so none was compared.", "In a crystal of molecules, the gap in r²SCAN+rVV10 was typically 35 to 45% narrower than by G₀W₀ in our tests."], "structure": {"cell": {"a": 4.835, "b": 9.675, "c": 12.587, "alpha": 105.65, "beta": 96.92, "gamma": 101.46}, "sites": [["C", "2i", -0.0021, 0.2062, 0.3047], ["C", "2i", -0.0084, 0.073, 0.2259], ["C", "2i", 0.0549, 0.2542, 0.6408], ["C", "2i", 0.0915, 0.1967, 0.5242], ["C", "2i", 0.0998, 0.7694, 0.2843], ["C", "2i", 0.1568, 0.3401, 0.2992], ["C", "2i", 0.152, 0.0737, 0.1417], ["C", "2i", 0.2814, 0.3416, 0.6038], ["C", "2i", 0.3117, 0.3388, 0.2133], ["C", "2i", 0.3154, 0.2063, 0.1346], ["C", "2i", 0.4952, 0.2085, 0.046], ["H", "2i", 0.1368, 0.0294, 0.7688], ["H", "2i", 0.1595, 0.4425, 0.3619], ["H", "2i", 0.1492, -0.0301, 0.0806], ["H", "2i", 0.1844, 0.1021, 0.4987], ["H", "2i", 0.2507, 0.4437, 0.589], ["H", "2i", 0.2801, 0.8628, 0.2983], ["H", "2i", 0.28, 0.7807, 0.9193], ["H", "2i", 0.435, 0.4419, 0.207], ["H", "2i", 0.4244, 0.1074, 0.9753], ["H", "2i", 0.5022, 0.3392, 0.6296], ["H", "2i", 0.5108, 0.6973, 0.9854], ["O", "2i", 0.2559, 0.6569, 0.5414], ["O", "2i", 0.3961, 0.9332, 0.6107], ["S", "2i", 0.1776, 0.796, 0.5812], ["Br", "2i", 0.0132, 0.639, 0.1347]], "relaxed_in": "r²SCAN+rVV10", "before_relaxation": {"source": "a measured one from the Crystallography Open Database", "space_group": "P-1", "cell": {"a": 4.947, "b": 9.938, "c": 12.685, "alpha": 105.35, "beta": 96.25, "gamma": 102.49}, "sites": [["C", "2i", 0.0007, 0.2081, 0.3037], ["C", "2i", 0.0017, 0.0787, 0.227], ["C", "2i", 0.047, 0.2518, 0.6362], ["C", "2i", 0.087, 0.1982, 0.5206], ["C", "2i", 0.1063, 0.7737, 0.2911], ["C", "2i", 0.1508, 0.3393, 0.2966], ["C", "2i", 0.1604, 0.0823, 0.1442], ["C", "2i", 0.2712, 0.3406, 0.5993], ["C", "2i", 0.3062, 0.3406, 0.2122], ["C", "2i", 0.3148, 0.2132, 0.1355], ["C", "2i", 0.4926, 0.216, 0.0474], ["H", "2i", 0.097, 0.016, 0.76], ["H", "2i", 0.141, 0.419, 0.345], ["H", "2i", 0.161, 0, 0.095], ["H", "2i", 0.179, 0.132, 0.511], ["H", "2i", 0.227, 0.425, 0.587], ["H", "2i", 0.248, 0.844, 0.303], ["H", "2i", 0.338, 0.773, 0.92], ["H", "2i", 0.404, 0.432, 0.206], ["H", "2i", 0.435, 0.152, 0.99], ["H", "2i", 0.449, 0.336, 0.623], ["H", "2i", 0.497, 0.709, 0.976], ["O", "2i", 0.2539, 0.6634, 0.545], ["O", "2i", 0.3868, 0.9316, 0.6126], ["S", "2i", 0.1744, 0.7965, 0.5834], ["Br", "2i", 0.0263, 0.6484, 0.1435]]}}, "values": {"formation_energy_eV_per_atom": -0.086, "energy_above_hull_meV_per_atom": 274, "cohesive_energy_eV_per_atom": 4.73, "band_gap_eV": 3.95, "gap_is_direct": true, "least_direct_gap_eV": 3.95, "density_g_per_cm3": 1.75, "volume_Å3_per_atom": 10.5, "magnetic_order": "none", "covalent_groups_of_non_metals_per_formula_unit": {"C11H11BrO2S": 1}, "dimensions_of_bonding": 0, "is_polar": false, "nearest_neighbours_Å": {"C–H": 1.08, "C–C": 1.31, "O–S": 1.45, "C–Br": 1.91}, "neighbours": {"C1": "2 C at 1.39 Å (121° apart) and 1 S at 1.76 Å", "C2, C6, C7 and C9": "1 H at 1.08 Å and 2 C at 1.39 to 1.40 Å (C–C–C 119 to 121°)", "C3 and C10": "3 C at 1.31 to 1.50 Å", "C4": "1 H at 1.09 Å, 2 C at 1.47 and 1.52 Å (C–C–C 58°) and 1 S at 1.77 Å", "C5": "1 H at 1.08 Å, 1 C at 1.31 Å and 1 Br at 1.91 Å (C–C–Br 121°)", "C8": "2 H at 1.08 and 1.09 Å (116° apart) and 2 C at 1.45 and 1.52 Å (C–C–C 59°)", "C11": "3 H (2 at 1.09 and 1 at 1.10 Å) and 1 C at 1.50 Å", "H1, H2, H3, H4, H5, H6, H7, H8, H9, H10 and H11": "1 C at 1.08 to 1.10 Å", "O1 and O2": "1 S at 1.45 Å", "S": "2 O at 1.45 Å (119° apart) and 2 C at 1.76 and 1.77 Å", "Br": "1 C at 1.91 Å"}, "lowest_mixture_of_other_formulas": [{"formula": "C", "share_of_atoms": 0.365}, {"formula": "CH4", "space_group": "I-43m", "share_of_atoms": 0.288, "formation_energy_eV_per_atom": -0.258, "structure_is_from": "the Materials Project"}, {"formula": "(H3O)Br·2H2O", "space_group": "Cc", "share_of_atoms": 0.211, "formation_energy_eV_per_atom": -0.978, "structure_is_from": "the Materials Project"}, {"formula": "(H3O)Br", "space_group": "R3m", "share_of_atoms": 0.096, "formation_energy_eV_per_atom": -0.827, "structure_is_from": "the Materials Project"}, {"formula": "S", "share_of_atoms": 0.038}], "energy_above_that_mixture_meV_per_atom": 274}, "measured": ["The calculation began from the structure of COD 1516762 (Weatherhead-Kloster and Corey, Organic letters, 2006, doi:10.1021/ol052752+)."], "notes_on_the_results": {"notes": ["DFT reaches this structure both by itself and after a learned potential has taken the relaxation's first steps. No distortion of lower symmetry was looked for, except any that an order of spins or orbitals brings, so the crystal may be unstable against one.", "Its volume ends 5% smaller than in the measured structure from which it began. The calculation leaves out thermal and zero-point expansion.", "The strongest bonds, judged by their lengths, form separate C₁₁H₁₁O₂SBr groups, and the shortest contact between those is H–O at 2.19 Å. Between atoms other than H it is C–O at 3.05 Å.", "No moments survive from a start with parallel spins.", "The band gap is direct, at the zone-boundary point k = (0.5, 0, 0). Here k is in the reciprocal axes of the conventional cell."]}, "run_times": {"relaxation_and_ground_state": ["The learned potential PET-MAD, first guess at the structure, which DFT may not use (52 atoms): 36 s on 4 vCPUs (AMD EPYC).", "r²SCAN+rVV10 single point, 2 runs (52 atoms, spin-polarised): 13 s (24 k-points) and 13 s (20 k-points) on 16 vCPUs (AMD EPYC).", "r²SCAN+rVV10 relaxation, 5 runs (52 atoms): from 12 s (24 k-points, 2 steps) to 34 s (24 k-points, 14 steps) on 16 vCPUs (AMD EPYC), summing to 2.0 min.", "r²SCAN+rVV10 single point with band energies, 3 runs (52 atoms, 24 k-points): from 14 s (bands at 30 k-points) to 31 s (bands at 106 k-points) on 16 vCPUs (AMD EPYC), summing to 64 s.", "Together these used 58 vCPU-minutes."]}}